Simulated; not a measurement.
{"title": "Selective deposition: binding and first reactions of CoCp₂ [bis(cyclopentadienyl)cobalt] on bare Ru(0001)", "notation": "A star marks what is bound to the surface. Cp is cyclopentadienyl.", "series": [{"series": "Selective deposition: CoCp₂ [bis(cyclopentadienyl)cobalt] on each surface", "what_changes": "the surface"}, {"series": "Selective deposition: each precursor on bare Ru(0001)", "what_changes": "the precursor"}], "method": {"slab": "The slab was cut from the bulk crystal, with 4 atomic layers. The lowest 2 are held at the bulk's places. For this record DFT relaxed all but the 32 held atoms of the slab's 64 (Ru₆₄), in a periodic cell of 10.79 by 10.79 Å at 120° (1.01 nm²) that is 27.5 Å high.", "dft": "Plane-wave PAW DFT in our DFT code, with a cutoff of 510 eV (around which the plane waves fade out), a 3×3 mesh of k-points shifted from Γ by 0.5 and 0.5 of a step, Gaussian smearing of 0.2 eV and a dipole correction. Each gas is one molecule in a box, at the same cutoff. Structures were converged on r²SCAN+rVV10's own forces, to 0.03 eV/Å unless a doubt says otherwise, by our optimiser, in which a learned potential only chooses the next point. Each energy is then a single point with a search for lower electronic states, magnetic ones included. The values in optB88-vdW, rev-vdW-DF2 and RPBE are such single points on r²SCAN+rVV10's structures, and not those methods' own minima or saddles. RPBE has no dispersion term, so can put a state that dispersion binds, as it does a large adsorbed molecule, far too high. The values on a finer k-mesh are single points on the same structures.", "search_for_poses": "Poses of the whole molecule were proposed by the learned potential PET-MAD-S 1.6.0 and another learned potential, from 240 starts and by brief heating. DFT relaxed 6 of the lowest. The bound state is the lowest that stayed whole, of those and of the reactions' own starts, and a lower one may exist.", "search_for_reactions": "The sorts of reaction were chosen by rule, from the molecule's groups and the face's sites. Each was searched with the potential PET-MAD (PET-MAD-S 1.6, learned from r²SCAN without spin), with D3(BJ) added, from many docked starts at a few sites of each kind and from the lowest poses, by climbing from half-made bonds and by driving them. DFT followed the likeliest paths of the likeliest sorts, going by their tops and by how firmly their products are held. A product is its own path's, where one was joined, and a lower one may lie at another site. A saddle has a negative curvature in DFT, and was followed down on both sides unless its outcome says otherwise. No barrier was searched for between the gas, the bound state and a path's own start. A lower path, or another reaction altogether, may exist.", "warnings": "The optimiser's points go through the program's interface for dynamics, which can warn of a trajectory's energy whenever the search jumps to an unrelated structure. A real change of electronic state at a given structure shows against its single point, and is then listed as a doubt.", "states": "All of these are r²SCAN+rVV10's, unless a key names another method. An atom's number is its place in the cell, and a bonded neighbour is any atom within about 1.3 times the sum of the covalent radii, which at a saddle can be a mere contact. Energies count from the surface before the step, with any arriving gas far away. An imaginary wavenumber is from DFT's curvature along a direction that the optimiser's model gave, so its size is a lower limit. Atoms' moments are Hirshfeld's. Where a molecule has no bound empty level, its LUMO is a state of its box. A d band's centre is taken from 10 eV below the Fermi level to 5 eV above. The dipole is the whole cell's, and is positive where its positive end is on top. Lists of vibrations hold the other atoms still, and so can give a smaller imaginary one. Positions are those of the molecule and the atoms that hold it, with the vacuum along +z."}, "known_errors": ["This method's transition states missed our check against measurements: r²SCAN+rVV10 put 18 of 19, mostly of small molecules on silicon and metals, lower against the gas than experiments do, and was off by 0.38 eV on average (76% of their mean size, or 3.7 decades in a rate at 250 °C), and rev-vdW-DF2 by 0.30 eV (59%). A second check judged r²SCAN+rVV10's mean errors by pass marks that we fixed beforehand. Its measurements are mostly of small molecules, and its desorptions mostly of weakly bound ones, near 200 K. The 55 free-energy barriers to desorption from metals were 22% off, mostly too high, which passes, but is no better than guessing one value for all (rev-vdW-DF2 was 30% off, mostly too low, and misses). Without Au and Ag r²SCAN+rVV10's error is 32%, which would miss. The 31 on bare oxides and graphite were 18% off, which passes (rev-vdW-DF2 was 29% off, and misses). The 20 prefactors of desorption were 1.5 decades off, mostly too high, which only just passes, but is no better than guessing one value for all. The 16 free-energy barriers to a first reaction on metals were 26% off, mostly too low, which misses (rev-vdW-DF2 was 26% off, mostly too low, and misses). The 14 free-energy barriers to a layer's decomposition on metals were 51% off, mostly too high, which misses, and is no better than guessing one value for all (rev-vdW-DF2 was 50% off, and misses). The worst was four times too high, in a perfect layer that left its fragments no free site, and 3 more layers gave no value. The 10 chances that a precursor reacts at a collision were 4.2 decades off, too high in 8, which misses, and is no better than guessing one value for all (rev-vdW-DF2 was 4.0 decades off, too high in 8, and misses). About half of those references are our estimates from the dose that saturates a face, whereas the calculation is for its best site. The 12 chances that H₂ or CH₄ reacts at a collision with a metal were 1.6 decades off, too high in 12, which passes (rev-vdW-DF2 was 1.0 decades off, too high in 10, and passes). The 43 full layers' densities were 27% off, which misses. On metals the outcome was right for 42 of 43 molecules that react on heating, and 18 of 27 that leave whole, which misses. Another 5 of its slowest cases hadn't ended. No rate was checked for a precursor of Mo, Ru or Hf, on a native oxide, or for any precursor on a layer.", "In r²SCAN+rVV10, 39 bound states moved by 0.02 eV on average (1% of the binding), and by 0.2 eV at most. The tops of 34 fastest reactions moved by 0.11 eV (11% of the barrier): four were lower by 0.1 to 0.5 eV, and three were higher, the worst by 0.8 and 1.2 eV. Once a slower reaction's top fell by 0.5 eV, which made it the fastest. Both searches share their potentials and their rules for sites, so they can miss the same path.", "Four cases with cobalt's spin, three of them on its oxide, were repeated in VASP as r²SCAN+rVV10 single points. Of their 14 energies, 12 agree within 0.03 eV (by 1% of their mean size, on average). The other two are 0.4 and 1.1 eV higher in VASP (32% and 24%), which kept another spin in the first, and probably another electronic state in the second. Two repeats on the metal didn't finish.", "Outside the rates, energies are electronic ones, extrapolated to no smearing, with no zero-point, thermal or entropy terms and no spin–orbit coupling. They hold for this slab and coverage, and the slab's size wasn't varied for this case.", "The face is one ideal slab, without steps, defects or impurities other than any that its description names, and it carries one such molecule in each cell.", "These are calculated steps on ideal slabs, and no forecast of whether or where a film grows, even where the methods agree. A rule that we built on such steps called 22 of 50 published cases of selective deposition rightly (44%), where always saying “no selectivity” gets 25."], "binding": {"value": {"quantity": "adsorption energy, which is negative where it binds. With its sign turned it's the barrier to desorption, if none lies in the way of adsorption", "eV": {"r²SCAN+rVV10": -1.92, "optB88-vdW": -1.56, "rev-vdW-DF2": -1.66, "RPBE": 0.03, "r²SCAN+rVV10 on a finer k-mesh": -1.91}, "agreement": "The slab's 3 methods with dispersion agree on the sign, and span 0.36 eV, or 19% of r²SCAN+rVV10's value."}, "relaxed_poses_above_the_lowest_in_r²SCAN+rVV10_eV": "0.00, 0.00, 0.01, 0.03, 0.58, 0.58. These are the relaxations' own energies, before any search for a lower magnetic state.", "held_by": "4 bonds between its C and the face's Ru", "shortest_distances_Å": {"its C to the face's Ru": 2.24}, "its_most_stretched_bond": "C–C, by 4%", "states": {"the surface alone": {"bonded_neighbours_Å": {"Ru50": "9 Ru at 2.57 to 2.70", "Ru54": "9 Ru at 2.57 to 2.70"}, "bader_charges_e": {"Ru50": -0.06, "Ru54": -0.06}, "work_function_eV": 5.15, "d_band_centres_from_the_fermi_level_eV": {"Ru50": -1.65, "Ru54": -1.65}, "dipole_e_Å": 0.02}, "the free molecule": {"bonded_neighbours_Å": {"Co65": "10 C at 2.06 to 2.12", "C78": "H83 1.08, C77 1.41, C79 1.43, Co65 2.12", "C80": "H85 1.08, C76 1.41, C79 1.43, Co65 2.11"}, "bader_charges_e": {"Co65": 0.79, "C78": -0.1, "C80": -0.1}, "moments_muB": {"molecule": 1.0, "Co65": 0.81}, "homo_lumo_gap_eV": {"r²SCAN+rVV10": 0.87}}, "the bound molecule": {"bonded_neighbours_Å": {"Ru50": "C80 2.24, 9 Ru at 2.58 to 2.75", "Ru54": "C78 2.31, 9 Ru at 2.60 to 2.74", "Co65": "10 C at 2.09 to 2.15", "C78": "H83 1.08, C79 1.46, C77 1.47, Co65 2.12, Ru54 2.31", "C80": "H85 1.08, C79 1.46, C76 1.47, Co65 2.15, Ru50 2.24"}, "bader_charges_e": {"Ru50": 0.07, "Ru54": 0.05, "Co65": 0.8, "C78": -0.2, "C80": -0.2, "sum over the atoms from the gas": -0.07}, "moments_muB": {"cell": 1.63, "Ru50": 0.09, "Ru54": 0.09, "Co65": 1.1, "C78": -0.01, "C80": 0.0}, "work_function_eV": 3.81, "dipole_e_Å": 0.76}}, "vibrations": {"method": "r²SCAN+rVV10, harmonic, with imaginary wavenumbers written as negative", "moving_atoms": "C10H10Co", "zero_point_energy_less_the_reactants_eV": -0.07, "wavenumbers_per_cm": [3237, 3226, 3224, 3210, 3209, 3206, 3197, 3182, 3175, 3155, 1446, 1439, 1353, 1349, 1345, 1342, 1276, 1272, 1269, 1235, 1129, 1056, 1054, 1021, 1019, 1016, 1014, 993, 941, 937, 894, 893, 860, 848, 824, 823, 821, 810, 801, 784, 777, 745, 726, 700, 565, 564, 387, 352, 338, 331, 320, 266, 247, 220, 184, 174, 94, 77, 73, 36, 29, 26, -16]}, "positions_Å": "Ru50 -0.02 3.11 12.31; Ru54 2.71 3.11 12.35; Ru55 1.35 5.47 12.37; Co65 1.33 3.86 16.29; C66 0.11 3.93 17.99; C67 1.05 4.99 18.02; C68 2.36 4.44 18.03; C69 2.22 3.02 17.98; C70 0.83 2.70 17.97; H71 -0.97 4.03 17.96; H72 0.81 6.05 18.02; H73 3.29 4.99 18.04; H74 3.03 2.31 17.95; H75 0.41 1.71 17.92; C76 0.49 4.78 14.60; C77 1.92 4.99 14.61; C78 2.57 3.68 14.58; C79 1.52 2.67 14.55; C80 0.22 3.34 14.53; H81 -0.26 5.54 14.81; H82 2.42 5.91 14.89; H83 3.59 3.49 14.88; H84 1.66 1.61 14.74; H85 -0.70 2.89 14.86"}, "reactions": [{"sort": "scission of one of its C–H bonds", "equation": "CoCp₂ → C₁₀H₉Co* + H*, by C–H scission", "reacting_bonds": {"where_the_path's_search_began": "at a C bonded to two C, one Co and one H, with the molecule's H brought to a Ru atom bonded to nine Ru, and its C to a Ru atom bonded to nine Ru", "bonds_to_break": ["C66–H71"], "pairs_that_the_search_drew_together": ["H71–Ru51", "C66–Ru56"]}, "outcome": "One saddle was found on the path.", "values": [{"quantity": "barrier, from the bound molecule to the highest saddle", "eV": {"r²SCAN+rVV10": 0.31, "optB88-vdW": 0.27, "rev-vdW-DF2": 0.22, "RPBE": 0.24, "r²SCAN+rVV10 on a finer k-mesh": 0.3}, "agreement": "The slab's 3 methods with dispersion span 0.09 eV, or 29% of r²SCAN+rVV10's value."}, {"quantity": "energy of the highest saddle, from the reactants apart", "eV": {"r²SCAN+rVV10": -1.61, "optB88-vdW": -1.29, "rev-vdW-DF2": -1.44, "RPBE": 0.27, "r²SCAN+rVV10 on a finer k-mesh": -1.61}, "agreement": "The slab's 3 methods with dispersion agree on the sign, and span 0.32 eV, or 20% of r²SCAN+rVV10's value. RPBE, without dispersion, has the opposite sign to r²SCAN+rVV10."}, {"quantity": "reaction energy with all the products on the surface, from the reactants apart", "eV": {"r²SCAN+rVV10": -2.55, "optB88-vdW": -2.18, "rev-vdW-DF2": -2.33, "RPBE": -0.53, "r²SCAN+rVV10 on a finer k-mesh": -2.55}, "agreement": "The slab's 3 methods with dispersion agree on the sign, and span 0.37 eV, or 15% of r²SCAN+rVV10's value. RPBE, without dispersion, has the same sign as r²SCAN+rVV10."}], "states": [{"state": "the path's start", "is": "a minimum", "energy_eV": -1.9, "lengths_Å": {"C66–H71": 1.08, "H71–Ru51": 2.75, "C66–Ru56": 2.43}, "bonded_neighbours_Å": {"Ru51": "9 Ru at 2.55 to 2.74", "Ru56": "C70 2.31, C66 2.43, 9 Ru at 2.61 to 2.74", "C66": "H71 1.08, C70 1.46, C67 1.47, Co65 2.11, Ru56 2.43", "H71": "C66 1.08"}, "bader_charges_e": {"Ru51": -0.05, "Ru56": 0.05, "C66": -0.2, "H71": 0.09, "sum over the atoms from the gas": -0.1}, "moments_muB": {"cell": 1.61, "Ru51": 0.0, "Ru56": 0.08, "C66": 0.0, "H71": 0.0}, "work_function_eV": 3.8, "dipole_e_Å": 0.76, "other_bonds_since_the_reactants": "Ru55–C67, Ru56–C70, Ru60–C68 and Ru60–C69 formed"}, {"state": "the saddle", "is": "a saddle", "energy_eV": -1.61, "lengths_Å": {"C66–H71": 1.45, "H71–Ru51": 1.67, "C66–Ru56": 2.43}, "imaginary_wavenumber_per_cm": 766, "bonded_neighbours_Å": {"Ru51": "H71 1.67, C66 2.06, 9 Ru at 2.65 to 2.77", "Ru56": "C70 2.33, C66 2.43, 9 Ru at 2.59 to 2.77", "C66": "C67 1.49, C70 1.49, Ru51 2.06, Ru56 2.43, Ru55 2.43, Co65 2.18", "H71": "Ru51 1.67"}, "bader_charges_e": {"Ru51": 0.06, "Ru56": 0.08, "C66": -0.3, "H71": -0.01, "sum over the atoms from the gas": -0.07}, "moments_muB": {"cell": 0.82, "Ru51": 0.0, "Ru56": 0.06, "C66": 0.01, "H71": 0.0}, "work_function_eV": 3.34, "dipole_e_Å": 1.02, "other_bonds_since_the_reactants": "Ru55–C66, Ru55–C67 and Ru56–C70 formed"}, {"state": "the path's end", "is": "a minimum", "energy_eV": -2.55, "lengths_Å": {"C66–H71": 2.96, "H71–Ru51": 1.85, "C66–Ru56": 2.35}, "bonded_neighbours_Å": {"Ru51": "H71 1.85, C66 2.05, 9 Ru at 2.67 to 2.75", "Ru56": "C66 2.35, C70 2.38, 9 Ru at 2.58 to 2.76", "C66": "C67 1.50, C70 1.50, Ru51 2.05, Ru56 2.35, Ru55 2.35, Co65 2.11", "H71": "Ru51 1.85, Ru62 1.90, Ru63 1.91"}, "bader_charges_e": {"Ru51": 0.2, "Ru56": 0.08, "C66": -0.36, "H71": -0.29, "sum over the atoms from the gas": -0.34}, "work_function_eV": 3.07, "dipole_e_Å": 1.17, "other_bonds_since_the_reactants": "Ru51–C66, Ru55–C66, Ru55–C67, Ru56–C70, Ru62–H71 and Ru63–H71 formed"}], "vibrations_at_its_top": {"method": "r²SCAN+rVV10, harmonic, with imaginary wavenumbers written as negative", "moving_atoms": "C10H10CoRu", "zero_point_energy_less_the_reactants_eV": -0.16, "wavenumbers_per_cm": [3236, 3229, 3223, 3216, 3210, 3208, 3199, 3152, 3151, 1861, 1451, 1434, 1403, 1375, 1361, 1352, 1302, 1278, 1254, 1130, 1073, 1069, 1066, 1064, 1052, 1025, 1022, 1012, 934, 921, 906, 891, 867, 844, 835, 826, 823, 821, 818, 794, 727, 724, 585, 571, 486, 456, 450, 443, 402, 379, 357, 276, 247, 239, 207, 197, 168, 164, 127, 121, 73, 52, 31, 28, 11, -768]}, "positions_Å": {"the saddle": "Ru51 -1.40 5.43 12.42; Ru55 1.36 5.45 12.33; Ru56 0.01 7.81 12.34; Co65 -0.29 6.07 16.20; C66 -0.27 6.08 14.02; C67 0.91 5.40 14.62; C68 1.58 6.33 15.49; C69 0.86 7.56 15.49; C70 -0.27 7.44 14.62; H71 -1.52 5.35 14.08; H72 1.05 4.33 14.66; H73 2.48 6.12 16.04; H74 1.14 8.45 16.04; H75 -1.13 8.10 14.66; C76 -1.46 4.50 16.88; C77 -0.37 4.71 17.76; C78 -0.44 6.06 18.23; C79 -1.61 6.66 17.68; C80 -2.23 5.71 16.83; H81 -1.66 3.61 16.30; H82 0.41 4.00 17.98; H83 0.27 6.54 18.89; H84 -1.93 7.68 17.84; H85 -3.10 5.88 16.21", "the path's end": "Ru51 -1.34 5.46 12.41; Ru55 1.37 5.46 12.33; Ru56 0.02 7.81 12.34; Ru62 -2.70 3.10 12.32; Ru63 -4.07 5.46 12.32; Co65 -0.48 5.97 16.04; C66 -0.19 6.13 13.96; C67 0.93 5.43 14.68; C68 1.48 6.29 15.68; C69 0.77 7.51 15.68; C70 -0.25 7.45 14.67; H71 -2.70 4.67 13.38; H72 1.12 4.37 14.63; H73 2.29 6.03 16.34; H74 0.94 8.35 16.34; H75 -1.08 8.14 14.63; C76 -1.75 4.39 16.32; C77 -0.80 4.45 17.38; C78 -0.93 5.72 18.02; C79 -1.97 6.44 17.36; C80 -2.48 5.62 16.32; H81 -1.86 3.59 15.60; H82 -0.07 3.69 17.62; H83 -0.32 6.08 18.83; H84 -2.29 7.44 17.59; H85 -3.22 5.90 15.58"}}, {"sort": "scission of its Co–C₅H₅ bond", "equation": "CoCp₂ → Co(C₅H₅)* + C₅H₅*", "outcome": "DFT joined no sound path from the reactants to the product. A proposed top converged to a saddle, which wasn't followed down.", "doubts": ["Some of these results are doubtful; see the notes after them."], "values": [{"quantity": "barrier, from the bound molecule to the highest saddle", "eV": {"r²SCAN+rVV10": 0.37, "optB88-vdW": 0.57, "rev-vdW-DF2": 0.63, "RPBE": 0.4, "r²SCAN+rVV10 on a finer k-mesh": 0.38}, "agreement": "The slab's 3 methods with dispersion span 0.26 eV, or 70% of r²SCAN+rVV10's value."}, {"quantity": "energy of the highest saddle, from the reactants apart", "eV": {"r²SCAN+rVV10": -1.55, "optB88-vdW": -0.99, "rev-vdW-DF2": -1.02, "RPBE": 0.43, "r²SCAN+rVV10 on a finer k-mesh": -1.54}, "agreement": "The slab's 3 methods with dispersion agree on the sign, and span 0.56 eV, or 36% of r²SCAN+rVV10's value. RPBE, without dispersion, has the opposite sign to r²SCAN+rVV10."}, {"quantity": "reaction energy with all the products on the surface, from the reactants apart", "eV": {"r²SCAN+rVV10": -4.29, "optB88-vdW": -3.96, "rev-vdW-DF2": -4.06, "RPBE": -1.79, "r²SCAN+rVV10 on a finer k-mesh": -4.28}, "agreement": "The slab's 3 methods with dispersion agree on the sign, and span 0.33 eV, or 8% of r²SCAN+rVV10's value. RPBE, without dispersion, has the same sign as r²SCAN+rVV10."}], "notes": ["In optB88-vdW the atoms' moments differ much from r²SCAN+rVV10's in the surface after the step.", "In rev-vdW-DF2 the atoms' moments differ much from r²SCAN+rVV10's in the surface after the step.", "In RPBE the atoms' moments differ much from r²SCAN+rVV10's in the surface after the step."], "states": [{"state": "the saddle", "lengths_Å": {"Co65–C66": 2.87, "Co65–C67": 3.26, "Co65–C68": 2.91, "Co65–C69": 2.03, "Co65–C70": 2.04, "Co65–Ru61": 4.27, "C66–Ru49": 2.18}, "imaginary_wavenumber_per_cm": 34, "bonded_neighbours_Å": {"Ru49": "C66 2.18, C67 2.50, 9 Ru at 2.59 to 2.75", "Ru61": "C70 2.43, 9 Ru at 2.59 to 2.74", "Co65": "C69 2.03, C70 2.04, C80 2.10, C79 2.10, C76 2.15, C78 2.15, C77 2.18", "C66": "H71 1.08, C67 1.45, C70 1.49, Ru49 2.18", "C67": "H72 1.09, C66 1.45, C68 1.45, Ru49 2.50, Ru50 2.52", "C68": "H73 1.08, C67 1.45, C69 1.47, Ru50 2.15", "C69": "H74 1.09, C70 1.45, C68 1.47, Co65 2.03", "C70": "H75 1.09, C69 1.45, C66 1.49, Co65 2.04, Ru61 2.43"}, "bader_charges_e": {"Ru49": 0.1, "Ru61": 0.06, "Co65": 0.78, "C66": -0.13, "C67": -0.15, "C68": -0.12, "C69": -0.2, "C70": -0.31}, "moments_muB": {"cell": 2.01, "Ru49": 0.0, "Ru61": 0.0, "Co65": 1.84, "C66": 0.01, "C67": 0.0, "C68": 0.01, "C69": -0.01, "C70": 0.02}, "work_function_eV": 4.2, "dipole_e_Å": 0.54}, {"state": "the surface after the step", "is": "a minimum", "energy_eV": -4.29, "lengths_Å": {"Co65–C66": 4.44, "Co65–C67": 5.78, "Co65–C68": 4.99, "Co65–C69": 4.59, "Co65–C70": 4.89, "Co65–Ru61": 2.42, "C66–Ru49": 2.27}, "bonded_neighbours_Å": {"Ru49": "C66 2.27, C70 2.27, 9 Ru at 2.63 to 2.74", "Ru61": "Co65 2.42, 9 Ru at 2.58 to 2.84", "Co65": "C79 2.11, C80 2.11, C78 2.11, C76 2.11, C77 2.12, Ru62 2.40, Ru61 2.42, Ru57 2.42", "C66": "H71 1.08, C70 1.43, C67 1.47, Ru49 2.27", "C67": "H72 1.08, C68 1.44, C66 1.47, Ru52 2.18", "C68": "H73 1.09, C67 1.44, C69 1.45, Ru52 2.46", "C69": "H74 1.08, C68 1.45, C70 1.47, Ru53 2.16", "C70": "H75 1.08, C66 1.43, C69 1.47, Ru49 2.27"}, "bader_charges_e": {"Ru49": 0.08, "Ru61": -0.06, "Co65": 0.38, "C66": -0.13, "C67": -0.13, "C68": -0.14, "C69": -0.13, "C70": -0.14, "sum over the atoms from the gas": -0.35}, "moments_muB": {"cell": 1.51, "Ru49": 0.0, "Ru61": 0.13, "Co65": 1.09, "C66": 0.0, "C67": 0.0, "C68": 0.0, "C69": 0.0, "C70": 0.0}, "work_function_eV": 4.01, "dipole_e_Å": 0.64, "other_bonds_since_the_reactants": "Ru49–C70, Ru52–C67, Ru52–C68, Ru53–C69, Ru57–Co65 and Ru62–Co65 formed"}], "notes_on_the_results": {"doubts": ["Its saddle is DFT's version of a proposed path's top, and wasn't joined to the reactants and the product, so a higher one may lie on the way.", "In the surface after the step the molecule comes within 2.4 Å of its periodic image, so the values are those of a crowded layer."]}}], "rates": {"about": "Rates are by transition-state theory, from each named method's energies on r²SCAN+rVV10's structures, with a value for each temperature. The spread is the range of the methods' logarithms. rev-vdW-DF2 and optB88-vdW are close kin, so their agreement shows little. Gases are ideal, with their translation, rigid rotation, symmetry number and spin. Calculated vibrations are r²SCAN+rVV10's harmonic ones, of the whole molecule and of the surface's light atoms that it engages. A small imaginary one counts as real, and any under 50 cm⁻¹ is raised to that. Estimated vibrations come from a rule of ours, which turns a gas's rigid motions into soft vibrations and is fitted to calculated ones, so their prefactors are only typical ones. On 919 calculated states, most of them outside that fit, it misses the free energy's thermal part by 12% on average (about 13-fold in a rate at 280 °C), and by far more with bulky ligands, so it's shifted to match a like calculated state where there is one. Every site is taken to cover 0.2 nm², to match the calculated one, to ignore its neighbours and to trap each molecule that strikes it while it's empty. Desorption follows from that by detailed balance. “At once” marks a constant over kT/h, about 10¹³ s⁻¹, where this theory fails and no spread is given. A reaction's rate is how fast an unreacted site is converted for good, if that were its only reaction. A product can fall back until its by-product leaves, or until a further step uses it up, which is assumed to take a second. Only the time that a site spends unreacted is counted, so a rate can exceed that step's. An H atom that splits off an arriving molecule on a metal is assumed not to return. The rate includes the wait for a molecule, so it can't exceed the collisions, and methods that all reach that limit may still differ on the barrier. Tunnelling, other conformers and a weakly bound molecule's free gliding are left out, so the spread isn't the whole error. These are single steps on an ideal face, and not rates of growth.", "celsius": [150, 250, 350, 450], "gas_pressure_Pa": 10, "log10_collisions_with_a_site_per_second": [4.3, 4.2, 4.2, 4.2], "the_whole_molecule": {"vibrations": "calculated", "entropy_of_adsorption_J_per_mol_K_at_250_C_and_1_bar": -170, "desorption": {"log10_prefactor_per_second_at_250_C": 16.9, "arrhenius_activation_energy_eV_at_250_C": {"r²SCAN+rVV10": 1.88, "rev-vdW-DF2": 1.62, "optB88-vdW": 1.52}, "log10_rate_constant_per_second": {"r²SCAN+rVV10": [-5.5, -1.2, 1.7, 3.7], "rev-vdW-DF2": [-2.4, 1.3, 3.8, 5.5], "optB88-vdW": [-1.2, 2.3, 4.6, 6.2], "spread": [4.3, 3.5, 2.9, 2.5]}}, "log10_share_of_sites_taken_if_it_did_not_react": {"r²SCAN+rVV10": [0.0, 0.0, 0.0, -0.1], "rev-vdW-DF2": [0.0, 0.0, -0.1, -1.4], "optB88-vdW": [0.0, 0.0, -0.5, -2.1], "spread": [0.0, 0.0, 0.5, 2.0]}}, "reactions": [{"equation": "CoCp₂ → C₁₀H₉Co* + H*, by C–H scission", "note": "By r²SCAN+rVV10 at 350 °C its H could return within a second, so its rate holds only if that H is carried off.", "vibrations": "calculated", "over_its_transition_state_from_the_bound_molecule": {"log10_prefactor_per_second_at_250_C": 12.2, "arrhenius_activation_energy_eV_at_250_C": {"r²SCAN+rVV10": 0.22, "rev-vdW-DF2": 0.14, "optB88-vdW": 0.18}, "log10_rate_constant_per_second": {"r²SCAN+rVV10": [9.5, 10.0, 10.4, 10.6], "rev-vdW-DF2": [10.5, 10.8, 11.0, 11.2], "optB88-vdW": [10.0, 10.4, 10.7, 10.9], "spread": [1.0, 0.8, 0.6, 0.6]}}, "log10_reverse_rate_constant_per_second": {"r²SCAN+rVV10": [3.1, 5.2, 6.6, 7.7], "rev-vdW-DF2": [3.5, 5.5, 6.9, 7.9], "optB88-vdW": [3.6, 5.6, 7.0, 8.0], "spread": [0.5, 0.4, 0.4, 0.3]}, "log10_chance_that_a_colliding_molecule_reacts_before_it_leaves": {"r²SCAN+rVV10": [0.0, 0.0, 0.0, 0.0], "rev-vdW-DF2": [0.0, 0.0, 0.0, 0.0], "optB88-vdW": [0.0, 0.0, 0.0, 0.0], "spread": [0.0, 0.0, 0.0, 0.0]}, "log10_rate_per_site_per_second_if_it_were_the_only_reaction": {"r²SCAN+rVV10": [4.3, 4.2, 4.2, 4.2], "rev-vdW-DF2": [4.3, 4.2, 4.2, 4.2], "optB88-vdW": [4.3, 4.2, 4.2, 4.2], "spread": [0.0, 0.0, 0.0, 0.0]}}, {"equation": "CoCp₂ → Co(C₅H₅)* + C₅H₅*", "vibrations": "calculated and estimated", "over_its_transition_state_from_the_bound_molecule": {"log10_prefactor_per_second_at_250_C": 11.8, "log10_rate_constant_per_second": {"r²SCAN+rVV10": [7.5, 8.3, 8.9, 9.3], "rev-vdW-DF2": [4.4, 5.8, 6.7, 7.4], "optB88-vdW": [5.1, 6.4, 7.2, 7.9], "spread": [3.1, 2.5, 2.2, 1.9]}}, "log10_rate_per_site_per_second_if_it_were_the_only_reaction": {"r²SCAN+rVV10": [4.3, 4.2, 4.2, 4.2], "rev-vdW-DF2": [4.0, 4.2, 4.2, 4.1], "optB88-vdW": [4.2, 4.2, 4.2, 4.1], "spread": [0.3, 0.0, 0.0, 0.1]}}]}, "run_times": ["placing of the adsorbate's starts, by geometry alone: 4 s on 4 vCPUs (Intel Xeon).", "relaxations with a learned potential, and not DFT, 2 runs (85 atoms): 1 to 37 s each on one shared H100.", "anneals by molecular dynamics, and relaxations with a learned potential, and not DFT, 3 runs (85 atoms): 27 to 66 s each on one shared H100.", "search for poses with the learned potential PET-MAD-S 1.6.0 and D3 (85 atoms): 921 s on 16 vCPUs (AMD EPYC).", "r²SCAN+rVV10 relaxation in our DFT code, with the learned potential PET-MAD choosing the steps, 2 runs (64 to 85 atoms): 88 to 302 s each on 16 vCPUs (AMD EPYC, Intel Xeon).", "r²SCAN+rVV10 single point in our DFT code, with a search for lower electronic states, 2 runs (64 to 85 atoms): 700 to 972 s each on 16 vCPUs (AMD EPYC).", "r²SCAN+rVV10 relaxation of a molecule in our DFT code, with the learned potential PET-MAD choosing the steps (21 atoms): 66 s on 16 vCPUs (AMD EPYC).", "r²SCAN+rVV10 single point of a molecule in our DFT code, with a search for lower electronic states, 2 runs (21 atoms): 39 to 45 s each on 16 vCPUs (AMD EPYC).", "r²SCAN+rVV10 relaxation in our DFT code, with the learned potential PET-MAD choosing the steps, 8 runs (85 atoms): 390 to 1,418 s each on 32 vCPUs (AMD EPYC, Intel Xeon).", "r²SCAN+rVV10 single point in our DFT code, with a search for lower electronic states, 9 runs (64 to 85 atoms): 340 to 1,297 s each on 32 vCPUs (AMD EPYC, Intel Xeon).", "search for the step's paths with the learned potential PET-MAD and D3(BJ), 2 runs (85 atoms): 1,652 to 2,784 s each on 32 vCPUs (AMD EPYC).", "r²SCAN+rVV10 search for saddles and their ends in our DFT code, with the learned potential PET-MAD choosing the steps, 2 runs (85 atoms): 17,906 to 54,080 s each on 32 vCPUs (Intel Xeon).", "rev-vdW-DF2 single point of a molecule in our DFT code, with a search for lower electronic states (21 atoms): 42 s on 16 vCPUs (AMD EPYC).", "optB88-vdW single point of a molecule in our DFT code, with a search for lower electronic states (21 atoms): 30 s on 16 vCPUs (AMD EPYC).", "RPBE single point of a molecule in our DFT code, with a search for lower electronic states (21 atoms): 23 s on 16 vCPUs (AMD EPYC).", "rev-vdW-DF2 single point in our DFT code, with a search for lower electronic states (64 atoms): 237 s on 16 vCPUs (AMD EPYC).", "optB88-vdW single point in our DFT code, with a search for lower electronic states (64 atoms): 221 s on 16 vCPUs (AMD EPYC).", "RPBE single point in our DFT code, with a search for lower electronic states (64 atoms): 198 s on 16 vCPUs (AMD EPYC).", "rev-vdW-DF2 single points on 3 structures in our DFT code, with a search for lower electronic states (85 atoms): 1,508 s on 32 vCPUs (Intel Xeon).", "optB88-vdW single points on 3 structures in our DFT code, with a search for lower electronic states (85 atoms): 1,701 s on 32 vCPUs (Intel Xeon).", "RPBE single points on 3 structures in our DFT code, with a search for lower electronic states (85 atoms): 686 s on 32 vCPUs (AMD EPYC).", "r²SCAN+rVV10 single points on 3 structures in our DFT code, with a search for lower electronic states (85 atoms): 2,323 s on 60 vCPUs (Intel Xeon).", "search for the lowest product with the learned potential PET-MAD and D3(BJ) (85 atoms): 462 s on 16 vCPUs (AMD EPYC).", "r²SCAN+rVV10 search near a path's top in our DFT code, with the learned potential PET-MAD choosing the steps, 2 runs (85 atoms): 1,233 to 3,119 s each on 32 vCPUs (AMD EPYC, Intel Xeon).", "rev-vdW-DF2 single point in our DFT code, with a search for lower electronic states, 3 runs (85 atoms): 255 to 762 s each on 32 vCPUs (Intel Xeon).", "optB88-vdW single point in our DFT code, with a search for lower electronic states, 3 runs (85 atoms): 212 to 295 s each on 32 vCPUs (AMD EPYC).", "RPBE single point in our DFT code, with a search for lower electronic states, 3 runs (85 atoms): 142 to 399 s each on 32 vCPUs (AMD EPYC, Intel Xeon).", "r²SCAN+rVV10 single point in our DFT code, with a search for lower electronic states, 3 runs (85 atoms): 540 to 1,122 s each on 60 vCPUs (AMD EPYC).", "r²SCAN+rVV10 force constants by finite differences in our DFT code, 15 runs (85 atoms): 1,226 to 8,817 s each on 32 vCPUs (AMD EPYC, Intel Xeon).", "r²SCAN+rVV10 force constants by finite differences in our DFT code, 7 runs (21 to 85 atoms): 387 to 3,863 s each on 16 vCPUs (AMD EPYC, Intel Xeon)."]}